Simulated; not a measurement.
{"formula": "CrPt6Cu", "space_group": "P4/mmm", "property": "magnetic ground state among collinear orders", "method": {"name": "r²SCAN", "program": "dft", "known_error": "On metals of V to Ni other than oxides and halides in our tests, it told rightly whether a magnet has a net moment or is an antiferromagnet in 82 of 96, made strong magnets' net moments 14% too large on average, and gave moments to 13 of 22 that have no magnetic order. Its competing phases and elements may have used any of our builds. Put on one zero, their energies agreed within 0.13 meV per atom in nine of ten, but about one magnetic run in fifty ended in another state."}, "notes": ["The moments are spins alone, and a site's is that within a sphere whose radius is about 0.4 of its atom's shortest bond.", "A label such as Pt1 counts that element's sites, in the structure's order.", "The values with spin–orbit coupling rest on a further run, with no atom moved and the spins started along c. All the others leave it out.", "Plain r²SCAN's moments in the antiferromagnetic metals that we tested were about right where the measured ones are large, but 1 to 2 μB too high where those are about 2 μB or less. Plain r²SCAN also gives moments, small or large, to many metals that have no magnetic order."], "caution": "Some of these results are doubtful; see the notes after them.", "structure": {"cell": {"a": 3.886, "c": 7.73}, "sites": [["Cr", "1a", 0, 0, 0], ["Pt", "1c", 0.5, 0.5, 0], ["Pt", "1d", 0.5, 0.5, 0.5], ["Pt", "4i", 0, 0.5, 0.2496], ["Cu", "1b", 0, 0, 0.5]], "relaxed_in": "r²SCAN", "starting_structure": "a calculated one from the Alexandria database"}, "values": {"magnetic_order": "antiferromagnetic", "kind_of_order_is_decided_in_this_method": true, "net_moment_μB_per_formula_unit": 0.0, "site_moments_μB": {"Cr": [2.96, -2.96], "Pt1": [0.08, -0.08]}, "with_spin_orbit": {"sizes_of_spin_moments_μB": {"Cr": 2.93}}, "without_it_on_the_same_k_points": {"sizes_of_spin_moments_μB": {"Cr": 2.93}}, "list_of_orders": [{"order": "the ground state's order (spins opposed in none of the Cr–Cr pairs at 3.89 Å and all at 7.73 Å)", "energy_meV_per_magnetic_atom": -69}, {"order": "spins opposed in all of the Cr–Cr pairs at 3.89 Å and all at 7.73 Å", "energy_meV_per_magnetic_atom": -66}, {"order": "spins opposed in all of the Cr–Cr pairs at 3.89 Å and none at 7.73 Å", "energy_meV_per_magnetic_atom": -42}, {"order": "spins opposed in half of the Cr–Cr pairs at 3.89 Å and none at 7.73 Å", "energy_meV_per_magnetic_atom": -41}, {"order": "parallel spins", "energy_meV_per_magnetic_atom": 0}]}, "ground_state": {"method": "r²SCAN", "program": "dft", "energy_above_hull_meV_per_atom": 0}, "notes_on_the_results": {"notes": ["By their coarse meshes of k-points, the list's energies can be several meV off.", "Spins are parallel out to 5.50 Å, and opposed in all of the Cr–Cr pairs at 7.73 Å and in none at 7.77 Å. The spins form alternating (001) layers, 7.7 Å apart.", "This is the lowest state found from seven collinear starts. The list's distances and energies, per Cr, are from rougher runs with fewer k-points, on the structure relaxed from parallel spins. With the full k-points, and relaxed only where that promised a gain, this state lies 58 meV per Cr below parallel spins. Relaxing this order promised next to no gain, so its structure is the one to which the parallel start relaxed. The list leaves out further states, from −37 up."]}}